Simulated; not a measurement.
{"formula": "KOH", "space_group": "P2_1/c", "property": "relaxed structure and ground state", "method": {"name": "r²SCAN", "program": "VASP 6.6.1", "in_general": "The crystal is relaxed with density functional theory in VASP, a plane-wave PAW code, using r²SCAN, a meta-GGA functional, with spin. DFT starts from a learned potential's guess (PET-MAD or PET-OMat) where that lies near the starting structure, and from the starting structure too where the guess goes far. A few collinear magnetic orders are tried wherever a moment survives, and the relaxation keeps the starting symmetry unless such an order lowers it. All this is at 0 K, for perfectly ordered crystals, without zero-point energy, spin–orbit coupling, a Hubbard U or long-range dispersion forces. VASP gives the energies, forces and stresses, and our own optimiser moves the atoms and the cell, with the stress corrected for the finite cutoff.", "caveats": ["When hot, KOH is cubic, with its OH ions oriented at random. This is an ordered monoclinic form."]}, "values": {"volume_Å3_per_atom": 13.55, "density_g_per_cm3": 2.29, "formation_energy_eV_per_atom": -1.444, "cohesive_energy_eV_per_atom": 3.44, "band_gap_eV": 4.57, "least_direct_gap_eV": 4.59, "magnetic_order": "none"}, "structure": {"cell": {"a": 5.596, "b": 3.965, "c": 7.84, "beta": 110.85}, "sites": [["K", "4e", 0.2204, 0.2486, 0.4307], ["O", "4e", 0.2895, 0.7308, 0.1994], ["H", "4e", 0.4323, 0.6119, 0.733]], "relaxed_in": "r²SCAN", "starting_structure": "a measured one, of the deuterated compound, from the Crystallography Open Database", "before_relaxation": {"space_group": "P2_1/c", "cell": {"a": 5.903, "b": 3.942, "c": 7.922, "beta": 113.95}, "sites": [["K", "4e", 0.205, 0.243, 0.441], ["O", "4e", 0.266, 0.736, 0.211], ["H", "4e", 0.431, 0.639, 0.737]]}}, "measured": ["Measured at an unlisted temperature: a = 5.903 Å, b = 3.942 Å, c = 7.922 Å and β = 113.95° (Mach et al., Zeitschrift für anorganische und allgemeine Chemie 553, 187, 1987; COD 1538672). That crystal had deuterium in place of hydrogen. The relaxed volume is 3.5% smaller. In the measured cell, the relaxed fractional coordinates put every atom within 0.20 Å of its measured place."], "notes_on_the_results": {"notes": ["Relaxed KOH: space group P2_1/c, 12 atoms in the primitive cell, 13.55 Å³ per atom, 2.29 g/cm³", "Neighbours: K has 7 O at 2.67 to 3.25 Å. O has 1 H at 0.97 Å and 7 K at 2.67 to 3.25 Å. H has 1 O at 0.97 Å, and faces 1 O at 1.99 Å (O–H···O 177°). The shortest K–K distance is 3.53 Å.", "The strongest bonds, judged by their lengths, form a three-dimensional network, which would be layers without the K–O bonds of 3.21 Å or more.", "DFT ends in this structure both from the starting structure and from a learned potential's guess.", "Formation energy: −1.444 eV per atom, from bcc K (space group Im-3m), O₂ molecules and H₂ molecules.", "Cohesive energy: 3.44 eV per atom, from free atoms. The elements' own are K 0.85, O 2.81, H 2.33.", "Magnetism: no moments survive from a start with parallel spins.", "Band gap (r²SCAN): 4.57 eV, indirect, from the zone-boundary point k = (0.5, 0, 0) to Γ. The least direct gap is 4.59 eV, at Γ. Here k is in the reciprocal axes of the conventional cell."]}, "run_times": {"this_calculation": ["VASP, r²SCAN single point, 3 runs (12 atoms): from 99 s (120 k-points) to 2.2 min (36 k-points, spin-polarised, light settings) on 4 vCPUs (Intel Xeon), summing to 5.7 min.", "The learned potential PET-OMat, finite-difference Hessian to precondition DFT's relaxation, 3 runs (12 atoms): 9 to 10 s each on 4 vCPUs, summing to 29 s.", "VASP, r²SCAN relaxation, 3 runs (12 atoms): from 3.6 min (36 k-points, 4 steps) to 7.2 min (24 k-points, 10 steps) on 4 vCPUs (Intel Xeon), summing to 16 min.", "VASP, r²SCAN single point with band energies (12 atoms, 60 k-points, bands at 156 k-points): 5.7 min on 4 vCPUs (Intel Xeon).", "Together these used 1.9 vCPU-hours."]}}